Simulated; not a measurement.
{"material": "Pt(001) on BeAl₂O₄(100) (olivine structure)", "family": "metal films on oxides and halides", "design": {"metal": "Pt(001)", "substrate": "BeAl2O4(100)"}, "interface": "Pt(001) on BeAl₂O₄(100) (olivine structure)", "metal_structure": "fcc", "model": "A clean film on a clean face, at 0 K. It is strained to a common cell with at least six of its atoms to a layer, and never to a smaller one or a multiple of that, even where the two lattices match, so it usually meets the face at many different sites. The work of adhesion is the work to part them, or twice the metal's surface energy if that is less. The contact angle follows from it by the Young–Dupré equation.", "method": "r²SCAN+rVV10 with PAW at 450 eV, in the DFT code. The learned potential PET-MAD searched for the face's reconstruction and the film's placing, and DFT relaxed the lowest that it found, with the ceramic's lower half held and the film's outer layers rigid. There is no dipole correction. Each material's crystal and surface energy, and an insulator's band edges, were calculated once beforehand, and aren't among this design's timed runs.", "check_against_measurements": {"summary": "The work of adhesion was compared with published wetting, mostly read at second hand (Harding 1970, Ogino 1973, Li 1992, Gladkikh 2015, and others). Nearly all is of liquid drops, whose works were divided by 0.78, the median ratio of the liquids' measured tensions to the calculated surface energies. On 46 pairs, changes were 0.73 J/m² off, against 0.84 for predicting none, but changes of substrate alone were no better than predicting none, and Fe, Co and Ni on silica came out about 1 J/m² too low. So the least change is supported only for a change of metal. A single contact angle, fitted to all pairs, does better, at 0.60. Pairs that reacted in the laboratory were left out, though some are allowed here, such as Ti on MgO. The angle was not scored, and the height and the barrier are unchecked. Three pairs that were found later, on Y₂O₃ and BaTiO₃, were missed by 0.4 to 0.6 J/m², and leave those figures nearly as they are. Only 16 of the listed crystals were compared, so the rest are unchecked, as are films of Sb, Bi and compounds.", "properties": {"work of adhesion": {"bar": "missed, with an error in a change of 0.73 J/m² where at most 0.45 was allowed, and 73% of signs right where 80% were needed", "least_change_taken_as_resolved": "0.8 J/m²"}}, "failed": {"a work of adhesion's change between two substrates": "an error in a change of 0.68 J/m², against a bar of 0.45 and 0.60 for predicting no change"}}, "work_of_adhesion_J_per_m2": 1.83, "work_to_part_J_per_m2": 1.83, "work_to_part_before_sides_relax_J_per_m2": 2.93, "work_to_part_by_PET_MAD_J_per_m2": 1.3, "given_back_as_sides_relax_J_per_m2": {"film": 0.3, "ceramic": 0.8}, "contact_angle_degrees": 106, "metal_surface_energy_J_per_m2": 2.5, "ceramic_surface_energy_mean_of_both_faces_J_per_m2": 2.44, "first_layer_above_highest_ceramic_atom_angstrom": 1.76, "first_layer_to_nearest_ceramic_atom": {"Pt–Al": {"least_angstrom": 2.54, "mean_angstrom": 2.61, "film_atoms": 6, "film_atoms_near_the_least": 6, "near_means_within_angstrom": 0.35}, "Pt–O": {"least_angstrom": 2.11, "mean_angstrom": 2.48, "film_atoms": 6, "film_atoms_near_the_least": 4, "near_means_within_angstrom": 0.35}, "Pt–Be": {"least_angstrom": 3.15, "mean_angstrom": 3.38, "film_atoms": 6, "film_atoms_near_the_least": 4, "near_means_within_angstrom": 0.35}}, "in_the_top_angstrom_of_a_cell_of_the_bare_face": "4 O, 1 Al and 1 Be", "area_angstrom2": 48.3, "film_principal_strains": [0.0604, -0.0158], "angle_as_laid_between_film_shortest_in_plane_bond_and_face_shortest_repeat_degrees": 0.0, "k_mesh": [5, 3, 1], "electron_barrier_with_HSE06_edges_eV": 5.55, "ceramic_HSE06_gap_on_its_mesh_eV": 8.39, "barrier_range_over_the_middle_atoms_eV": 0.5, "barrier_definition": "The bulk's HSE06 conduction edge, lined up on the electrostatic potential at the slab's middle atoms, less the slab's r²SCAN+rVV10 Fermi level. The range is the span of those atoms' line-ups. That span is between single sites of a thin, relaxed slab, and isn't the mean's error. In 173 test designs the innermost atoms alone moved the mean by at most about 0.25 eV.", "bulk_HSE06_and_r2SCAN_edges_seconds_on_16_CPUs": 66, "crystals": ["BeAl₂O₄ is indexed in Pnma, with a = 9.386 Å, b = 5.464 Å, c = 4.415 Å, as DFT relaxed it. It started from the Crystallography Open Database's entry 9005861, which PET-MAD relaxed first."], "structure_relaxed_by_PET_MAD": {"cell_angstrom": [[-5.464, 0.0, 0.0], [0.0, -8.831, 0.0], [0.0, 0.0, 26.836]], "elements": ["Al", "Al", "O", "O", "O", "O", "Be", "Be", "O", "O", "O", "O", "Al", "Al", "Al", "Al", "O", "O", "O", "O", "Be", "Be", "O", "O", "O", "O", "Al", "Al", "Al", "Al", "O", "O", "O", "O", "Be", "Be", "O", "O", "O", "O", "Al", "Al", "Al", "Al", "O", "O", "O", "O", "Be", "Be", "O", "O", "O", "O", "Al", "Al", "Pt", "Pt", "Pt", "Pt", "Pt", "Pt", "Pt", "Pt", "Pt", "Pt", "Pt", "Pt", "Pt", "Pt", "Pt", "Pt", "Pt", "Pt", "Pt", "Pt", "Pt", "Pt", "Pt", "Pt"], "positions_angstrom": [[-4.1, -0.27, 5.519], [-4.1, -4.686, 5.519], [-0.084, -1.085, 5.5], [-0.084, -5.501, 5.5], [-2.651, -1.085, 5.5], [-2.651, -5.5, 5.5], [-1.367, -0.331, 6.069], [-1.367, -4.747, 6.069], [-1.367, -3.246, 6.333], [-1.367, -7.661, 6.333], [-4.099, -3.266, 6.449], [-4.099, -7.681, 6.449], [-0.07, -2.237, 7.04], [-0.07, -6.652, 7.04], [-2.664, -2.237, 7.04], [-2.664, -6.652, 7.04], [-1.367, -1.093, 7.7], [-1.367, -5.509, 7.7], [-4.099, -1.238, 7.851], [-4.099, -5.653, 7.851], [-4.099, -4.114, 8.078], [-4.099, -8.529, 8.078], [-5.369, -3.327, 8.639], [-5.369, -7.742, 8.639], [-2.829, -3.327, 8.64], [-2.829, -7.742, 8.64], [-1.366, -4.392, 9.202], [-1.366, -8.807, 9.202], [-4.098, -2.181, 9.655], [-4.098, -6.584, 9.659], [-0.089, -1.124, 10.185], [-0.089, -5.532, 10.226], [-2.644, -1.125, 10.184], [-2.645, -5.532, 10.225], [-1.366, -1.913, 10.832], [-1.367, -6.317, 10.848], [-1.366, -3.475, 10.962], [-1.367, -7.867, 10.919], [-4.098, -3.282, 11.191], [-4.099, -7.656, 11.18], [-5.431, -4.438, 11.821], [-5.425, 0.004, 11.75], [-2.766, -4.439, 11.819], [-2.774, 0.002, 11.748], [-1.368, -1.062, 12.303], [-1.368, -5.531, 12.419], [-4.1, -0.968, 12.478], [-4.099, -5.404, 12.602], [-4.097, -2.461, 12.681], [-4.099, -6.943, 12.789], [-5.448, -3.129, 13.311], [-5.434, -7.732, 13.354], [-2.748, -3.126, 13.314], [-2.765, -7.732, 13.355], [-1.364, -2.04, 13.726], [-1.368, -6.712, 13.748], [-5.478, -9.026, 15.31], [-5.475, -5.973, 15.778], [-5.429, -12.151, 15.428], [-8.204, -9.014, 15.313], [-8.203, -5.973, 15.776], [-8.227, -12.15, 15.428], [-6.842, -10.308, 17.299], [-6.84, -7.512, 17.476], [-6.84, -4.362, 17.526], [-4.109, -10.323, 17.33], [-4.109, -7.516, 17.472], [-4.108, -4.355, 17.549], [-5.475, -8.833, 19.373], [-5.475, -5.89, 19.373], [-5.475, -11.777, 19.373], [-8.207, -8.833, 19.373], [-8.207, -5.89, 19.373], [-8.207, -11.777, 19.373], [-6.841, -10.305, 21.336], [-6.841, -7.361, 21.336], [-6.841, -4.418, 21.336], [-4.109, -10.305, 21.336], [-4.109, -7.361, 21.336], [-4.109, -4.418, 21.336]]}, "structure_relaxed_by_DFT": {"cell_angstrom": [[-5.464, 0.0, 0.0], [0.0, -8.831, 0.0], [0.0, 0.0, 26.836]], "elements": ["Al", "Al", "O", "O", "O", "O", "Be", "Be", "O", "O", "O", "O", "Al", "Al", "Al", "Al", "O", "O", "O", "O", "Be", "Be", "O", "O", "O", "O", "Al", "Al", "Al", "Al", "O", "O", "O", "O", "Be", "Be", "O", "O", "O", "O", "Al", "Al", "Al", "Al", "O", "O", "O", "O", "Be", "Be", "O", "O", "O", "O", "Al", "Al", "Pt", "Pt", "Pt", "Pt", "Pt", "Pt", "Pt", "Pt", "Pt", "Pt", "Pt", "Pt", "Pt", "Pt", "Pt", "Pt", "Pt", "Pt", "Pt", "Pt", "Pt", "Pt", "Pt", "Pt"], "positions_angstrom": [[-4.1, -0.27, 5.519], [-4.1, -4.686, 5.519], [-0.084, -1.085, 5.5], [-0.084, -5.501, 5.5], [-2.651, -1.085, 5.5], [-2.651, -5.5, 5.5], [-1.367, -0.331, 6.069], [-1.367, -4.747, 6.069], [-1.367, -3.246, 6.333], [-1.367, -7.661, 6.333], [-4.099, -3.266, 6.449], [-4.099, -7.681, 6.449], [-0.07, -2.237, 7.04], [-0.07, -6.652, 7.04], [-2.664, -2.237, 7.04], [-2.664, -6.652, 7.04], [-1.367, -1.093, 7.7], [-1.367, -5.509, 7.7], [-4.099, -1.238, 7.851], [-4.099, -5.653, 7.851], [-4.099, -4.114, 8.078], [-4.099, -8.529, 8.078], [-5.369, -3.327, 8.639], [-5.369, -7.742, 8.639], [-2.829, -3.327, 8.64], [-2.829, -7.742, 8.64], [-1.366, -4.392, 9.202], [-1.366, -8.807, 9.202], [-4.099, -2.18, 9.63], [-4.1, -6.585, 9.638], [-0.088, -1.125, 10.187], [-0.088, -5.535, 10.226], [-2.648, -1.125, 10.187], [-2.648, -5.535, 10.226], [-1.368, -1.917, 10.819], [-1.368, -6.32, 10.83], [-1.368, -3.475, 10.958], [-1.368, -7.866, 10.919], [-4.101, -3.283, 11.185], [-4.1, -7.655, 11.18], [-5.432, -4.444, 11.806], [-5.424, -0.0, 11.734], [-2.77, -4.444, 11.805], [-2.776, -0.0, 11.733], [-1.369, -1.058, 12.293], [-1.369, -5.527, 12.41], [-4.1, -0.971, 12.473], [-4.101, -5.408, 12.593], [-4.102, -2.468, 12.654], [-4.101, -6.947, 12.773], [-5.457, -3.133, 13.294], [-5.437, -7.743, 13.349], [-2.746, -3.134, 13.294], [-2.765, -7.744, 13.351], [-1.371, -2.031, 13.71], [-1.369, -6.716, 13.715], [-5.478, -9.085, 15.283], [-5.476, -5.955, 15.742], [-5.44, -12.143, 15.399], [-8.201, -9.085, 15.282], [-8.2, -5.956, 15.741], [-8.26, -12.144, 15.396], [-6.836, -10.345, 17.284], [-6.838, -7.524, 17.404], [-6.837, -4.372, 17.484], [-4.103, -10.351, 17.3], [-4.106, -7.544, 17.375], [-4.104, -4.361, 17.486], [-5.47, -8.835, 19.269], [-5.47, -5.891, 19.269], [-5.47, -11.779, 19.269], [-8.202, -8.835, 19.269], [-8.202, -5.891, 19.269], [-8.202, -11.779, 19.269], [-6.836, -10.307, 21.232], [-6.836, -7.363, 21.232], [-6.836, -4.42, 21.232], [-4.105, -10.307, 21.232], [-4.105, -7.363, 21.232], [-4.105, -4.42, 21.232]]}, "notes_on_the_results": {"warnings": ["The ceramic's top, from which the height is taken, is at its highest Al, and 0.37 Å above the bare face's. Of the atoms in its outer 1 Å, 2 of 2 Al have risen by 0.39 to 0.40 Å and 1 of 2 Be has sunk by 0.12 Å. The rest have kept their heights within 0.1 Å."]}, "run_times": ["search of a film's placings with PET-MAD (80 atoms): 81 s on 16 vCPUs (AMD EPYC).", "r²SCAN+rVV10 relaxation of a slab, 5 runs (24 to 80 atoms): 29 to 114 s each on 16 vCPUs (AMD EPYC).", "r²SCAN+rVV10 levels of a slab (80 atoms): 37 s on 16 vCPUs (AMD EPYC)."]}